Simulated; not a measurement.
{"formula": "Mo2N", "space_group": "I4_1/amd", "property": "the elastic constants, and the bulk, shear and Young's moduli", "method": {"name": "small strains, starting from the crystal as relaxed in PBE+U (U = 4.38 eV on Mo)", "program": "our DFT code", "run_in": "PBE+U", "as_run": ["Our DFT code strained the relaxed crystal, in PBE+U."], "in_general": "The cell is strained slightly along each independent direction, its atoms are relaxed, and the elastic constants are read from the stresses, in the ground state's own method and magnetic order. The moduli are Hill's means for a dense polycrystal at 0 K. They say how a perfect crystal gives at first, and nothing of when it yields or breaks. Our DFT code, VASP or ABINIT gives the forces and stresses, and our own scripts fit the constants to them. Outside our DFT code they also relax the atoms, and they correct VASP's stress for its cutoff."}, "notes": ["Our DFT code strained the relaxed crystal, in PBE+U."], "values": {"bulk_modulus_in_GPa": 117, "shear_modulus_in_GPa": 91, "Young's_modulus_in_GPa": 218}, "structure": {"origin_choice": 2, "cell": {"a": 4.654, "c": 7.951}, "sites": [["Mo", "8e", 0, 0.25, 0.1467], ["N", "4a", 0, 0.75, 0.125]], "relaxed_in": "PBE+U (U = 4.38 eV on Mo)", "starting_structure": "a measured one from the Crystallography Open Database"}, "notes_on_the_results": {"notes": ["Elastic constants in GPa (atoms relaxed under strains of about 2%, x along a and y in the plane of a and b): C₁₁ = 262, C₁₂ = 67.3, C₁₃ = 31.0, C₃₃ = 274, C₄₄ = 81.9, C₆₆ = 77.6.", "A polycrystal, by Hill's mean: bulk modulus 117 GPa, shear modulus 91.3 GPa, Young's modulus 218 GPa, Poisson's ratio 0.19."]}, "run_times": {"this_calculation": ["Our DFT code, PBE+U relaxation in a fixed cell for the elastic constants, 5 runs (6 atoms, 15×15×15 k-mesh, spin-polarised): from 28 s (1 step) to 6.2 min (5 steps) on 16 vCPUs, summing to 13 min."]}}